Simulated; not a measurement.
{"formula": "Ba4PdO6", "space_group": "R-3c", "property": "refractive index and optical absorption", "method": {"name": "r²SCAN by independent particles, moved to HSE06's gap, without excitons, local fields, phonons or spin–orbit coupling", "program": "dft", "known_error": "In our tests on 54 crystals with direct gaps over 1.2 eV, it missed the refractive index measured below the gap by 3% on average, while Abbe numbers were about a quarter too high, and absorption near the edge was often only half the measured."}, "notes": ["If this gap lies between the filled and the empty d levels of Pd, excitations within that shell can absorb light far below it.", "The onsets share the error of HSE06's gap. We have no test on such crystals, and in our tests on nine compounds of Pd, Pt or Ir without moments, none an oxide, fluoride or chloride, HSE06 missed the measured gap by 0.3 eV on average, either way.", "The remaining notes are on the crystal's structure and ground state.", "In our tests on compounds of Rh, Ir, Pd, Pt or Au with oxygen or a halogen, the gap in r²SCAN was typically 30 to 50% narrower than HSE06's, which may itself be too wide."], "values": {"refractive_index_at_long_wavelengths": 2.17, "electronic_permittivity": 4.71, "refractive_index_at_589_nm": 2.27, "refractive_index_at_589_nm_by_polarisation": {"across c": 2.26, "along c": 2.29}, "birefringence_at_long_wavelengths": 0.021, "birefringence_at_589_nm": 0.025, "abbe_number": 14, "onset_of_direct_absorption_at_1_per_μm_eV": 3.27, "onset_above_band_gap_eV": 0.38, "onset_of_direct_absorption_at_10_per_μm_eV": 3.67, "direct_absorption_at_589_nm_per_μm": 0, "efficiency_of_an_ideal_solar_cell_0.5_μm_thick_by_direct_absorption_percent": 2.4}, "structure": {"cell": {"a": 10.224, "c": 12.706}, "sites": [["Ba", "6a", 0, 0, 0.25], ["Ba", "18e", 0.3698, 0, 0.25], ["Pd", "6b", 0, 0, 0], ["O", "36f", 0.0216, 0.1766, 0.4058]], "relaxed_in": "r²SCAN", "starting_structure": "a calculated one from the Materials Project"}, "ground_state": {"method": "r²SCAN", "program": "dft", "energy_above_hull_meV_per_atom": 0, "magnetic_order": "none"}, "notes_on_the_results": {"notes": ["Every transition is moved up by 1.24 eV, which makes the least direct gap 2.90 eV, as in HSE06. That is also its band gap.", "The transition across r²SCAN's least direct gap, at Γ, is forbidden or nearly so: its Kane energy 2|p|²/m is under 0.01 eV. The first transition at that point whose mean Kane energy is 1 eV or more lies 1.40 eV higher.", "Direct absorption that is under 1 per μm, but can still matter in a thick piece, begins at the least direct gap of 2.90 eV.", "The polarisations' onsets lie close together: their spread, from where one reaches 1 per μm to where all do, is 0.05 eV.", "Up to 10 eV, the mean ε₂, smoothed, has peaks of 5.6 at 4.3 eV and 10 at 5.8 eV.", "Sunlight (AM1.5G) offers 2.5 mA/cm² above the band gap of 2.90 eV, of which a film 500 nm thick on a mirror, with no reflection at its front, absorbs 1.0. With only the radiative loss of a perfect absorber with that gap, a film's efficiency would be 2.4%."]}, "run_times": {"this_property": ["HSE06 single point (22 atoms, 32 k-points): 24 s on 16 vCPUs (AMD EPYC).", "r²SCAN single point with independent-particle optics, 2 runs (22 atoms, 54 k-points): 22 s (1 k-point for the optics, 84 empty bands) and 26 min (127 empty bands) on 4 vCPUs (AMD EPYC).", "Together these used 1.9 vCPU-hours."]}}